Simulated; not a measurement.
{"formula": "CuPt2Te4", "space_group": "Cmmm", "property": "relaxed structure and formation energy", "method": {"name": "r²SCAN+rVV10", "program": "our DFT code"}, "notes": ["A learned potential took the relaxation's first steps, and DFT finished it. No distortion of lower symmetry was looked for, except any that an order of spins or orbitals brings, so the crystal may be unstable against one.", "The values with spin–orbit coupling rest on a further run, with no atom moved. All the others leave it out. In our tests on six compounds, our DFT code and VASP differed by 0.01 eV per atom on average in the coupling's effect on the formation energy.", "The hull is built from a list of measured and predicted phases of these elements, in the same method. Most of those were relaxed by a learned potential and then loosely by DFT, which in a few left the potential's cell as it was.", "In our tests the cohesive energies of 22 transition metals missed by 0.4 eV per atom on average, and a compound carries its elements' errors in proportion.", "The states at the Fermi level are averaged over about 0.1 eV.", "A label such as Pt1 counts that element's sites, in the structure's order.", "The formation energy is relative to fcc Cu, fcc Pt and trigonal Te.", "Our list of phases has no other structure of this formula, so none was compared.", "r²SCAN+rVV10 puts Cu's and Ag's filled d levels too high, so such a compound's gap is typically 0.6 to 1.1 eV too narrow, and can close."], "structure": {"cell": {"a": 7.675, "b": 11.576, "c": 7.805}, "sites": [["Cu", "4i", 0, 0.354, 0], ["Pt", "4f", 0.25, 0.25, 0.5], ["Pt", "4k", 0, 0, 0.2497], ["Te", "4g", 0.2454, 0, 0], ["Te", "4h", 0.2395, 0, 0.5], ["Te", "8n", 0, 0.2308, 0.2695]], "relaxed_in": "r²SCAN+rVV10", "before_relaxation": {"source": "a guess, made by putting other elements into another crystal's structure, and relaxing or resizing it with learned potentials", "space_group": "Cmmm", "cell": {"a": 7.787, "b": 11.552, "c": 7.919}, "sites": [["Cu", "4i", 0, 0.36, 0], ["Pt", "4f", 0.25, 0.25, 0.5], ["Pt", "4k", 0, 0, 0.2496], ["Te", "4g", 0.2391, 0, 0], ["Te", "4h", 0.2344, 0, 0.5], ["Te", "8n", 0, 0.2347, 0.2713]]}}, "values": {"formation_energy_eV_per_atom": -0.31, "energy_above_hull_meV_per_atom": 56, "cohesive_energy_eV_per_atom": 4.08, "band_gap_eV": 0.0, "states_at_fermi_level_per_eV_per_atom": 0.28, "unenhanced_sommerfeld_coefficient_mJ_per_K2_per_mol_of_atoms": 0.67, "density_g_per_cm3": 9.23, "volume_Å3_per_atom": 24.77, "magnetic_order": "none", "formation_energy_with_spin_orbit_eV_per_atom": -0.288, "band_gap_with_spin_orbit_eV": 0.0, "states_at_fermi_level_with_spin_orbit_per_eV_per_atom": 0.32, "dimensions_of_bonding": 3, "is_polar": false, "nearest_neighbours_Å": {"Cu–Te": 2.54, "Pt–Te": 2.64}, "neighbours": {"Cu": "4 Te (2 at 2.54 and 2 at 2.58 Å) [CuTe₄ tetrahedron, angles 98 to 112°]", "Pt1": "6 Te (4 at 2.64 and 2 at 2.90 Å) [PtTe₆ octahedron, angles 84 to 96°]", "Pt2": "6 Te (4 at 2.68 and 2 at 2.71 Å) [PtTe₆ octahedron, angles 87 to 93°]", "Te1": "2 Cu at 2.58 Å and 2 Pt at 2.71 Å", "Te2": "4 Pt (2 at 2.68 and 2 at 2.90 Å)", "Te3": "1 Cu at 2.54 Å and 3 Pt (2 at 2.64 and 1 at 2.68 Å)"}, "shortest_distances_of_other_pairs_Å": {"Cu–Cu": 3.38, "Pt–Pt": 3.84}, "lowest_mixture_of_other_formulas": [{"formula": "PtTe2", "space_group": "P-3m1", "share_of_atoms": 0.857, "formation_energy_eV_per_atom": -0.427, "structure_is_from": "the Materials Project"}, {"formula": "Cu", "share_of_atoms": 0.143}], "energy_above_that_mixture_meV_per_atom": 56}, "notes_on_the_results": {"notes": ["Through its 4 Te, Cu shares an edge with 1 Cu, and corners with 10 Pt. Through its 6 Te, Pt1 shares edges with 6 Pt, and corners with 4 Cu and 2 Pt (Pt–Te–Pt 177°). Through its 6 Te, Pt2 shares edges with 6 Pt, and corners with 6 Cu.", "The relaxed crystal is itself among the listed phases, one built by analogy with a form of CuPt₂S₄.", "No lower state came from starting with parallel or opposed spins.", "It has no gap, as the valence and conduction bands overlap, by at least 0.37 eV.", "With spin–orbit coupling it has no gap, as the valence and conduction bands overlap by at least 0.54 eV. Without it there is none, as they overlap by at least 0.37 eV. The two overlaps come from different k-points, so a change in them needn't all be the coupling's."], "on_the_method": {"known_error": "On compounds with a large volume per atom in our tests, it missed measured formation enthalpies by 0.06 eV per atom and volumes by 1.7% on average. Its competing phases and elements may have used any of our builds. Put on one zero, their energies agreed within 0.13 meV per atom in nine of ten, but about one magnetic run in fifty ended in another state."}}, "run_times": {"relaxation_and_ground_state": ["The learned potential PET-MAD, first guess at the structure, which DFT may not use (14 atoms): 13 s on 4 vCPUs (AMD EPYC).", "Our DFT code, r²SCAN+rVV10 single point, 4 runs (14 atoms): from 28 s (90 k-points, light settings) to 42 s (36 k-points, spin-polarised) on 4 vCPUs (Intel Xeon), summing to 2.4 min.", "Our DFT code, r²SCAN+rVV10 single point, 9 runs: from 8 s (14 atoms, 90 k-points, spin-polarised, light settings) to 40 s (28 atoms, 64 k-points, spin-polarised, light settings) on 16 vCPUs, summing to 3.5 min.", "Our DFT code, r²SCAN+rVV10 relaxation, 2 runs (14 atoms): 18 s (128 k-points, 6 steps) and 30 s (300 k-points, 4 steps) on 16 vCPUs (Intel Xeon).", "Our DFT code, r²SCAN+rVV10 single point with band energies, 4 runs (14 atoms, 128 k-points): from 14 s (bands at 10 k-points) to 54 s (bands at 385 k-points) on 16 vCPUs (Intel Xeon), summing to 1.9 min.", "Our DFT code, r²SCAN+rVV10 single point with density of states (14 atoms, 64 k-points, 512-point k-mesh for the density of states): 28 s on 16 vCPUs (Intel Xeon).", "Our DFT code, r²SCAN+rVV10+SOC single point with density of states (14 atoms, 64 k-points, 512-point k-mesh for the density of states): 71 s on 16 vCPUs (Intel Xeon).", "Our DFT code, r²SCAN+rVV10+SOC single point with band energies (14 atoms, 64 k-points, bands at 12 k-points): 23 s on 16 vCPUs (Intel Xeon).", "Together these used 2.4 vCPU-hours."]}}